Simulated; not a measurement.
{"formula": "K2PbCeS4", "space_group": "P2/m", "property": "band gap", "method": {"name": "HSE06, without phonons or spin–orbit coupling, but for the values that name the coupling", "program": "dft", "known_error": "In our three tests on gaps that end in an empty f level, HSE06 without spin–orbit coupling lay 0 to 1.1 eV above the measured optical gap."}, "notes": ["The change that spin–orbit coupling makes to the gap is from HSE06 made self-consistent with it.", "Coordinates of k are in the reciprocal axes of the conventional cell.", "The remaining notes are on the crystal's structure and ground state.", "r²SCAN leaves the 4f electron of trivalent Ce at the Fermi level, which can make an insulator a metal. A partly filled 4f shell has several states in r²SCAN, and a calculation can end in one that is up to 0.1 eV per atom above the lowest."], "caution": "The crystal's structure or ground state is in some doubt; see the notes after the results.", "values": {"band_gap_eV": 1.37, "gap_type": "indirect", "valence_top_at": "zone-boundary point k = (0.5, 0, 0)", "conduction_bottom_at": "zone-boundary point k = (0, 0.5, 0.5)", "least_direct_gap_eV": 1.48, "least_direct_gap_at": "zone-boundary point k = (0, 0.5, 0.5)", "band_gap_with_spin_orbit_eV": 1.25, "least_direct_gap_with_spin_orbit_eV": 1.36}, "structure": {"cell": {"a": 7.295, "b": 4.18, "c": 7.574, "beta": 108.12}, "sites": [["K", "1a", 0, 0, 0], ["K", "1e", 0.5, 0.5, 0], ["Pb", "1f", 0, 0.5, 0.5], ["Ce", "1g", 0.5, 0, 0.5], ["S", "2m", 0.2623, 0, 0.7106], ["S", "2n", 0.2815, 0.5, 0.2936]], "relaxed_in": "r²SCAN+rVV10", "starting_structure": "a calculated one from the Alexandria database"}, "ground_state": {"method": "r²SCAN+rVV10", "program": "dft", "energy_above_hull_meV_per_atom": 0, "band_gap_eV": 0.62, "band_gap_with_spin_orbit_eV": 0.46, "magnetic_order": "none"}, "notes_on_the_results": {"notes": ["The coupling changes the ground state's gap by at most a third, and on average narrows its direct gaps by under a third of the least one, so the bands are taken not to be inverted by it.", "The remaining notes are on the crystal's structure and ground state.", "Its Ce comes out tetravalent, with no moment, which is doubtful in a compound without N, O, F or Cl: in our tests Ce was trivalent in all 30 such compounds that had a gap and a measured structure, though most of their formulas ask for that. So the real crystal, if it exists, may have moments on Ce, and then a narrower gap or none, whatever the method's usual error."]}, "run_times": {"this_property": ["HSE06 single point with band energies, 2 runs (8 atoms): 1.9 min (45 k-points, bands at 8 k-points) and 2.9 min (80 k-points, bands at 5 k-points) on 16 vCPUs (AMD EPYC).", "HSE06+SOC single point with band energies (8 atoms, 45 k-points, bands at 3 k-points): 6.4 min on 16 vCPUs (AMD EPYC).", "Together these used 3.0 vCPU-hours."]}}